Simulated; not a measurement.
{"subject": "A step of wet etching: the Si–O bond of Si(OSiH₃)F₂–OSiH₃, attacked in water by F⁻, with 3 further water molecules", "context": "The cluster is a free molecule that stands for one site of SiO₂, with no lattice to hold it. The etchant is met in ammonium fluoride and buffered HF. Clusters and etchants are crossed systematically, so this needn't be a workable etch, and one step's rate isn't a film's etch rate.", "cluster_smiles": "F[Si:1](F)(O[SiH3])[O:2][SiH3]", "etchant_smiles": "[F-:3]", "numbered_atoms": "1 is the centre, 2 leaves it, and 3 or an atom like it attacks. Protons on N, O, S and halogens are free to move, so the names are of the starting forms.", "total_charge": -1, "method": {"search": "A learned potential (OrbMol-v2), with a correction for the solvent that we fitted to DFT, searched at random for the complexes, intermediates and saddles, with protons passing directly or by way of the other molecules. It kept only paths on which the named etchant breaks the named bond, though a water may bind the centre too, and which leave the cluster's other bonds whole. So an attack by another of the molecules, on another bond or on a capping group may be faster. Most of that search ran on a quicker network that we taught to copy the potential, which then refined the lowest. All structures are closed shells, so no path by way of radicals, or of the solid's own electrons and holes, was searched.", "structures_and_vibrations": "B3LYP-D4 in PySCF, in a C-PCM continuum of water with SMD's radii (but at least 2 Å for metals), then converged the lowest candidates, followed each saddle downhill to both its ends by relaxations in short steps, and gave the vibrations, by differences of its forces. Its basis is def2-SVP on H to F, and def2-TZVP on heavier atoms without the main groups' f functions, with diffuse functions on N, chalcogens and halogens. Every structure, vibration and energy here is from DFT or beyond. ", "energies": "Final energies are single points by PySCF, in the def2-TZVPD basis with density fitting, in SMD's continuum of water at 25 °C, with SMD18's radii for Br and I and at least 2 Å for each metal. Elements past Kr have def2's scalar-relativistic core potentials, and there is no other relativity, no spin–orbit coupling and no counterpoise correction. The second continuum is C-PCM, with 1.2 times the van der Waals radii (1.32 Å for H, and at least 2.4 Å for metals) and no surface tensions. The values in a vacuum are on the same structures. There most ions with two or more negative charges don't bind their last electrons, which only the basis holds in. CCSD(T) is a composite estimate of its basis limit in a vacuum, with ωB97M-V's solvation energy added: Hartree–Fock in quadruple zeta, MP2's correlation extrapolated from triple and quadruple zeta (both by PySCF), and Psi4's DLPNO-CCSD(T) less its local MP2 in triple zeta, with its normal cut-offs, but for a tight one on pairs and looser ones on triples. The bases are jun-cc-pV(n+d)Z for H, B to F and Al to Cl, cc-pwCVnZ for the d block, and aug-cc-pwCVnZ less its highest diffuse shell for the heavier p block, with core potentials from Cu on. The d block's outer cores and the heavier p block's d shells are correlated, and other cores are frozen. On 14 small reactions of ours, the local approximation was 0.014 eV (0.6% of their mean size) from canonical CCSD(T) on average, and at most 0.04 eV (3%), and bound every complex a little too weakly.", "charges_and_bond_orders": "Charges, Wiberg's bond orders (both in intrinsic atomic orbitals) and frontier levels are ωB97M-V's in SMD. Atoms are numbered by their lines in that point's own structure, and angles are in degrees.", "free_energies": "A free energy adds to each method's energy the zero-point and thermal terms of a rigid rotor and harmonic oscillator, with Grimme's free-rotor entropy for soft modes, at 1 mol/L. Each state is the lowest arrangement that was found for it, with no symmetry number or entropy of conformers, so values are for one bond. Changes of conformer and of hydrogen bonds, the moves of protons away from an intermediate's centre or within the reactants' and products' complexes, and a metal's uptake of water are all taken to be fast.", "barriers_and_rates": "The barrier is the largest rise in free energy along the path, from the separate reactants, their complex, or any intermediate that is reached before that rise's top. B3LYP-D4, with estimated thermal terms, judges which minima off the path are so reached. But where such a minimum seemed deep enough to raise the barrier, and its way in lay within about 30 kJ/mol of that top, ωB97M-V at 25 °C settles it for all methods. Every method's barrier is along the path that is lowest by ωB97M-V, which needn't be its own lowest. Rates are Eyring's, with no tunnelling or recrossing. The continuum is that of pure water at 25 °C at every temperature, which is a rough stand-in for a hot or concentrated bath, and its own entropy is counted in the energy. Bringing molecules together costs a gas's entropy here, so a barrier from the separate reactants probably grows too fast with temperature, by roughly 15 kJ/mol in 100 K, and these rates give no reliable activation energy."}, "known_errors": "These calculations missed their check against measurements, in every method. On 31 measured rates of molecules in water, ωB97M-V's barriers are 13 kJ/mol (17%) off on average, which is over a hundredfold in rate. It orders 49 of 53 clearly different pairs of molecules' rates rightly, but its differences are about as far off as the measured ones are large. Against 19 etch rates of Si, Ge and their compounds, each taken as one site's barrier, it's 27 kJ/mol (30%) off, and orders only 16 of 21 clear pairs rightly, so it doesn't predict selectivities. Its 22 activation energies are 30 kJ/mol (51%) too low on average. No molecule tested an oxidation, fluoride's attack on Si, or any bond of Si or Ge but Si–O, and nothing tested HfO₂, ZrO₂, a low-k film or any III–V compound but AlN. For Si–O bonds, ωB97M-V's barriers are 13 kJ/mol (19%) too high on average for four methylsiloxanes with H₃O⁺ and OH⁻, but 30 (30%) too low against six etch rates of silica. In our own tests, three new searches in place of the one, with an earlier and less thorough way of following them up, moved 102 barriers by 4 kJ/mol (6%) on average, 13 of them by over 10, and by at most 26. Converging and vibrating the structures again in a triple-zeta basis on every atom moved 21 smaller cases' barriers by 1.2 kJ/mol (1.4%) on average, and by at most 4. The forces leave out the grid's response. Adding it, on a finer grid, moved 34 structures' free energies by 0.3 kJ/mol on average (0.4% of a typical barrier), and by at most 3.", "separate_reactants": {"about": "The zero of every level is the cluster alone at 1 mol/L, and the etchant together with its waters at 1 mol/L, each in the continuum.", "cluster": {"centre": "Si2", "centre's_charge": 2.09, "centre's_neighbours": [{"atoms": "Si2–O6", "group": "O(Si), which leaves", "length_ang": 1.59, "bond_order": 0.78, "charge": -1.02, "hydrogen_bonds_accepted": 0}, {"atoms": "Si2–F1", "group": "F", "length_ang": 1.597, "bond_order": 0.64, "charge": -0.58, "hydrogen_bonds_accepted": 0, "angle_from_the_leaving_atom": 109}, {"atoms": "Si2–F3", "group": "F", "length_ang": 1.596, "bond_order": 0.64, "charge": -0.58, "hydrogen_bonds_accepted": 0, "angle_from_the_leaving_atom": 109}, {"atoms": "Si2–O4", "group": "O(Si)", "length_ang": 1.589, "bond_order": 0.78, "charge": -1.02, "hydrogen_bonds_accepted": 0, "angle_from_the_leaving_atom": 115}], "highest_filled_eV": -11.351, "lowest_empty_eV": 0.655, "imaginary_modes_counted_as_real_per_cm": ["36i"]}, "etchant_with_its_waters": {"molecules": "F⁻ + 3 H₂O", "highest_filled_eV": -11.043, "imaginary_modes_counted_as_real_per_cm": ["44i"]}}, "mechanism": "associative: the centre takes a new group, and the bond breaks afterwards", "lowest_path_found": [{"point": "the reactants' complex", "molecules": "Si₃H₆O₂F₂ + F⁻ + 3 H₂O", "free_energy_at_25_C_kJ_per_mol": {"ωB97M-V": 15.2, "PBE0-D3(BJ)": 26.1, "r²SCAN-D4": 13.9, "LC-ωPBE-D3(BJ)": 24.2, "CCSD(T)": 22.1, "ωB97M-V in C-PCM": 24.3}, "energy_without_thermal_terms_by_ωB97M-V_kJ_per_mol": -52.7, "centre": "Si2", "centre's_charge": 2.04, "centre's_neighbours": [{"atoms": "Si2–O6", "group": "O(Si), which leaves", "length_ang": 1.602, "bond_order": 0.77, "charge": -1.01, "hydrogen_bonds_accepted": 0}, {"atoms": "Si2–F1", "group": "F", "length_ang": 1.614, "bond_order": 0.61, "charge": -0.59, "hydrogen_bonds_accepted": 0, "angle_from_the_leaving_atom": 104}, {"atoms": "Si2–F3", "group": "F", "length_ang": 1.598, "bond_order": 0.64, "charge": -0.57, "hydrogen_bonds_accepted": 0, "angle_from_the_leaving_atom": 114}, {"atoms": "Si2–O4", "group": "O(Si)", "length_ang": 1.602, "bond_order": 0.76, "charge": -1.01, "hydrogen_bonds_accepted": 0, "angle_from_the_leaving_atom": 118}]}, {"point": "saddle 1", "what": "Between the two ends of its descents, Si2–F8 forms.", "unstable_mode_per_cm": "143i", "that_mode_mostly_changes": ["Si2–F8"], "free_energy_at_25_C_kJ_per_mol": {"ωB97M-V": 14.6, "PBE0-D3(BJ)": 27.1, "r²SCAN-D4": 14.5, "LC-ωPBE-D3(BJ)": 24.5, "CCSD(T)": 22.7, "ωB97M-V in C-PCM": 23.7}, "energy_without_thermal_terms_by_ωB97M-V_kJ_per_mol": -56.6, "note": "By ωB97M-V, with the thermal terms, it lies under a neighbouring minimum, and so is no barrier from that side.", "centre": "Si2", "centre's_charge": 2.03, "centre's_neighbours": [{"atoms": "Si2–O6", "group": "O(Si), which leaves", "length_ang": 1.61, "bond_order": 0.75, "charge": -1.01, "hydrogen_bonds_accepted": 0}, {"atoms": "Si2–F1", "group": "F", "length_ang": 1.626, "bond_order": 0.59, "charge": -0.6, "hydrogen_bonds_accepted": 0, "angle_from_the_leaving_atom": 101}, {"atoms": "Si2–F3", "group": "F", "length_ang": 1.602, "bond_order": 0.63, "charge": -0.57, "hydrogen_bonds_accepted": 0, "angle_from_the_leaving_atom": 116}, {"atoms": "Si2–O4", "group": "O(Si)", "length_ang": 1.61, "bond_order": 0.75, "charge": -1.01, "hydrogen_bonds_accepted": 0, "angle_from_the_leaving_atom": 120}, {"atoms": "Si2–F8", "group": "F", "length_ang": 2.358, "bond_order": 0.15, "charge": -0.63, "hydrogen_bonds_accepted": 3, "angle_from_the_leaving_atom": 81}]}, {"point": "intermediate 1", "what": "an adduct", "molecules": "Si₃H₆O₂F₃⁻ + 3 H₂O", "free_energy_at_25_C_kJ_per_mol": {"ωB97M-V": -9.1, "PBE0-D3(BJ)": -0.2, "r²SCAN-D4": -10.1, "LC-ωPBE-D3(BJ)": 0.6, "CCSD(T)": -4.1, "ωB97M-V in C-PCM": -12.1}, "energy_without_thermal_terms_by_ωB97M-V_kJ_per_mol": -88.8, "centre": "Si2", "centre's_charge": 1.99, "centre's_neighbours": [{"atoms": "Si2–O6", "group": "O(Si), which leaves", "length_ang": 1.67, "bond_order": 0.66, "charge": -1.01, "hydrogen_bonds_accepted": 1}, {"atoms": "Si2–F1", "group": "F", "length_ang": 1.685, "bond_order": 0.52, "charge": -0.64, "hydrogen_bonds_accepted": 0, "angle_from_the_leaving_atom": 91}, {"atoms": "Si2–F3", "group": "F", "length_ang": 1.641, "bond_order": 0.6, "charge": -0.6, "hydrogen_bonds_accepted": 0, "angle_from_the_leaving_atom": 120}, {"atoms": "Si2–O4", "group": "O(Si)", "length_ang": 1.666, "bond_order": 0.67, "charge": -1.01, "hydrogen_bonds_accepted": 1, "angle_from_the_leaving_atom": 120}, {"atoms": "Si2–F8", "group": "F", "length_ang": 1.728, "bond_order": 0.48, "charge": -0.63, "hydrogen_bonds_accepted": 0, "angle_from_the_leaving_atom": 90}]}, {"point": "saddle 2", "what": "Between the two ends of its descents, Si2–O11 forms.", "unstable_mode_per_cm": "77i", "that_mode_mostly_changes": ["Si2–O11"], "free_energy_at_25_C_kJ_per_mol": {"ωB97M-V": 12.1, "PBE0-D3(BJ)": 25.8, "r²SCAN-D4": 11.2, "LC-ωPBE-D3(BJ)": 24.6, "CCSD(T)": 22.0, "ωB97M-V in C-PCM": 8.6}, "energy_without_thermal_terms_by_ωB97M-V_kJ_per_mol": -68.4, "centre": "Si2", "centre's_charge": 1.97, "centre's_neighbours": [{"atoms": "Si2–O6", "group": "O(Si), which leaves", "length_ang": 1.664, "bond_order": 0.65, "charge": -1.03, "hydrogen_bonds_accepted": 0}, {"atoms": "Si2–F1", "group": "F", "length_ang": 1.68, "bond_order": 0.53, "charge": -0.63, "hydrogen_bonds_accepted": 0, "angle_from_the_leaving_atom": 97}, {"atoms": "Si2–F3", "group": "F", "length_ang": 1.667, "bond_order": 0.56, "charge": -0.62, "hydrogen_bonds_accepted": 0, "angle_from_the_leaving_atom": 104}, {"atoms": "Si2–O4", "group": "O(Si)", "length_ang": 1.702, "bond_order": 0.61, "charge": -1.0, "hydrogen_bonds_accepted": 1, "angle_from_the_leaving_atom": 107}, {"atoms": "Si2–F8", "group": "F", "length_ang": 1.709, "bond_order": 0.5, "charge": -0.62, "hydrogen_bonds_accepted": 0, "angle_from_the_leaving_atom": 97}, {"atoms": "Si2–O11", "group": "OH₂", "length_ang": 2.778, "bond_order": 0.09, "charge": -0.79, "hydrogen_bonds_accepted": 0, "angle_from_the_leaving_atom": 176}]}, {"point": "intermediate 2", "what": "an adduct", "molecules": "Si₃H₈O₃F₃⁻ + 2 H₂O", "free_energy_at_25_C_kJ_per_mol": {"ωB97M-V": 5.8, "PBE0-D3(BJ)": 20.3, "r²SCAN-D4": 3.4, "LC-ωPBE-D3(BJ)": 16.5, "CCSD(T)": 20.2, "ωB97M-V in C-PCM": 3.3}, "energy_without_thermal_terms_by_ωB97M-V_kJ_per_mol": -85.7, "centre": "Si2", "centre's_charge": 1.93, "centre's_neighbours": [{"atoms": "Si2–O6", "group": "O(Si), which leaves", "length_ang": 1.715, "bond_order": 0.6, "charge": -1.03, "hydrogen_bonds_accepted": 0}, {"atoms": "Si2–F1", "group": "F", "length_ang": 1.698, "bond_order": 0.52, "charge": -0.64, "hydrogen_bonds_accepted": 0, "angle_from_the_leaving_atom": 94}, {"atoms": "Si2–F3", "group": "F", "length_ang": 1.697, "bond_order": 0.5, "charge": -0.65, "hydrogen_bonds_accepted": 0, "angle_from_the_leaving_atom": 95}, {"atoms": "Si2–O4", "group": "O(Si)", "length_ang": 1.749, "bond_order": 0.53, "charge": -1.01, "hydrogen_bonds_accepted": 1, "angle_from_the_leaving_atom": 96}, {"atoms": "Si2–F8", "group": "F", "length_ang": 1.708, "bond_order": 0.49, "charge": -0.64, "hydrogen_bonds_accepted": 0, "angle_from_the_leaving_atom": 94}, {"atoms": "Si2–O11", "group": "OH₂", "length_ang": 1.997, "bond_order": 0.34, "charge": -0.69, "hydrogen_bonds_accepted": 0, "angle_from_the_leaving_atom": 178}]}, {"point": "saddle 3", "what": "Between the two ends of its descents, H18 moves from O9 to O10, H21 moves from O10 to O6 and H23 moves from O11 to O9.", "unstable_mode_per_cm": "606i", "that_mode_mostly_changes": ["O9–H18", "O10–H18"], "free_energy_at_25_C_kJ_per_mol": {"ωB97M-V": 47.7, "PBE0-D3(BJ)": 52.9, "r²SCAN-D4": 31.0, "LC-ωPBE-D3(BJ)": 51.9, "CCSD(T)": 70.3, "ωB97M-V in C-PCM": 49.1}, "energy_without_thermal_terms_by_ωB97M-V_kJ_per_mol": -36.3, "centre": "Si2", "centre's_charge": 1.91, "centre's_neighbours": [{"atoms": "Si2–O6", "group": "O(Si), which leaves", "length_ang": 1.827, "bond_order": 0.47, "charge": -0.98, "hydrogen_bonds_accepted": 1}, {"atoms": "Si2–F1", "group": "F", "length_ang": 1.734, "bond_order": 0.48, "charge": -0.64, "hydrogen_bonds_accepted": 0, "angle_from_the_leaving_atom": 87}, {"atoms": "Si2–F3", "group": "F", "length_ang": 1.726, "bond_order": 0.48, "charge": -0.64, "hydrogen_bonds_accepted": 0, "angle_from_the_leaving_atom": 89}, {"atoms": "Si2–O4", "group": "O(Si)", "length_ang": 1.734, "bond_order": 0.56, "charge": -1.04, "hydrogen_bonds_accepted": 0, "angle_from_the_leaving_atom": 91}, {"atoms": "Si2–F8", "group": "F", "length_ang": 1.72, "bond_order": 0.5, "charge": -0.66, "hydrogen_bonds_accepted": 0, "angle_from_the_leaving_atom": 176}, {"atoms": "Si2–O11", "group": "OH", "length_ang": 1.783, "bond_order": 0.53, "charge": -0.86, "hydrogen_bonds_accepted": 1, "angle_from_the_leaving_atom": 92}], "other_changing_bonds": [{"atoms": "O6–H21", "length_ang": 1.467, "bond_order": 0.21}, {"atoms": "O9–H18", "length_ang": 1.261, "bond_order": 0.38}, {"atoms": "O9–H23", "length_ang": 1.048, "bond_order": 0.62}, {"atoms": "O10–H18", "length_ang": 1.163, "bond_order": 0.46}, {"atoms": "O10–H21", "length_ang": 1.05, "bond_order": 0.62}, {"atoms": "O11–H23", "length_ang": 1.472, "bond_order": 0.22}]}, {"point": "intermediate 3", "what": "an adduct", "molecules": "Si₃H₈O₃F₃⁻ + 2 H₂O", "free_energy_at_25_C_kJ_per_mol": {"ωB97M-V": 30.1, "PBE0-D3(BJ)": 41.7, "r²SCAN-D4": 27.0, "LC-ωPBE-D3(BJ)": 38.7, "CCSD(T)": 44.7, "ωB97M-V in C-PCM": 23.9}, "energy_without_thermal_terms_by_ωB97M-V_kJ_per_mol": -59.6, "note": "It's the same molecule as intermediate 4, but for its conformer and any protons away from the centre, with a like group named as the one that leaves. So no saddle need be crossed between them.", "centre": "Si2", "centre's_charge": 1.93, "centre's_neighbours": [{"atoms": "Si2–O6", "group": "OH(Si), which leaves", "length_ang": 1.957, "bond_order": 0.34, "charge": -0.84, "hydrogen_bonds_accepted": 0}, {"atoms": "Si2–F1", "group": "F", "length_ang": 1.695, "bond_order": 0.52, "charge": -0.64, "hydrogen_bonds_accepted": 0, "angle_from_the_leaving_atom": 176}, {"atoms": "Si2–F3", "group": "F", "length_ang": 1.692, "bond_order": 0.51, "charge": -0.65, "hydrogen_bonds_accepted": 0, "angle_from_the_leaving_atom": 87}, {"atoms": "Si2–O4", "group": "O(Si)", "length_ang": 1.737, "bond_order": 0.54, "charge": -1.03, "hydrogen_bonds_accepted": 0, "angle_from_the_leaving_atom": 83}, {"atoms": "Si2–F8", "group": "F", "length_ang": 1.708, "bond_order": 0.51, "charge": -0.65, "hydrogen_bonds_accepted": 0, "angle_from_the_leaving_atom": 86}, {"atoms": "Si2–O9", "group": "OH", "length_ang": 1.751, "bond_order": 0.57, "charge": -0.9, "hydrogen_bonds_accepted": 1, "angle_from_the_leaving_atom": 90}]}, {"point": "saddle 4", "what": "Between the two ends of its descents, Si2–O6 breaks.", "unstable_mode_per_cm": "64i", "that_mode_mostly_changes": ["Si2–O6"], "free_energy_at_25_C_kJ_per_mol": {"ωB97M-V": 30.5, "PBE0-D3(BJ)": 43.0, "r²SCAN-D4": 28.3, "LC-ωPBE-D3(BJ)": 42.5, "CCSD(T)": 44.0, "ωB97M-V in C-PCM": 25.7}, "energy_without_thermal_terms_by_ωB97M-V_kJ_per_mol": -56.2, "centre": "Si2", "centre's_charge": 1.96, "centre's_neighbours": [{"atoms": "Si2–O6", "group": "OH(Si), which leaves", "length_ang": 2.487, "bond_order": 0.13, "charge": -0.89, "hydrogen_bonds_accepted": 0}, {"atoms": "Si2–F1", "group": "F", "length_ang": 1.657, "bond_order": 0.56, "charge": -0.62, "hydrogen_bonds_accepted": 0, "angle_from_the_leaving_atom": 179}, {"atoms": "Si2–F3", "group": "F", "length_ang": 1.689, "bond_order": 0.52, "charge": -0.64, "hydrogen_bonds_accepted": 0, "angle_from_the_leaving_atom": 83}, {"atoms": "Si2–O4", "group": "O(Si)", "length_ang": 1.702, "bond_order": 0.62, "charge": -1.02, "hydrogen_bonds_accepted": 0, "angle_from_the_leaving_atom": 79}, {"atoms": "Si2–F8", "group": "F", "length_ang": 1.694, "bond_order": 0.51, "charge": -0.63, "hydrogen_bonds_accepted": 0, "angle_from_the_leaving_atom": 85}, {"atoms": "Si2–O11", "group": "OH", "length_ang": 1.714, "bond_order": 0.64, "charge": -0.88, "hydrogen_bonds_accepted": 1, "angle_from_the_leaving_atom": 81}]}, {"point": "the products' complex", "molecules": "Si₂H₄O₂F₃⁻ + SiH₄O + 2 H₂O", "free_energy_at_25_C_kJ_per_mol": {"ωB97M-V": 0.7, "PBE0-D3(BJ)": 7.2, "r²SCAN-D4": -2.2, "LC-ωPBE-D3(BJ)": 8.6, "CCSD(T)": 8.3, "ωB97M-V in C-PCM": -0.8}, "energy_without_thermal_terms_by_ωB97M-V_kJ_per_mol": -83.0, "centre": "Si2", "centre's_charge": 1.99, "centre's_neighbours": [{"atoms": "Si2–O6", "group": "OH(Si), which leaves", "length_ang": 4.3, "bond_order": 0, "charge": -0.92, "hydrogen_bonds_accepted": 1}, {"atoms": "Si2–F1", "group": "F", "length_ang": 1.641, "bond_order": 0.59, "charge": -0.6, "hydrogen_bonds_accepted": 0}, {"atoms": "Si2–F3", "group": "F", "length_ang": 1.708, "bond_order": 0.49, "charge": -0.62, "hydrogen_bonds_accepted": 1}, {"atoms": "Si2–O4", "group": "O(Si)", "length_ang": 1.657, "bond_order": 0.68, "charge": -1.02, "hydrogen_bonds_accepted": 0}, {"atoms": "Si2–F8", "group": "F", "length_ang": 1.718, "bond_order": 0.49, "charge": -0.65, "hydrogen_bonds_accepted": 0}, {"atoms": "Si2–O11", "group": "OH", "length_ang": 1.674, "bond_order": 0.69, "charge": -0.88, "hydrogen_bonds_accepted": 1}]}], "barrier": {"at_25_C_kJ_per_mol": {"ωB97M-V": 56.8, "PBE0-D3(BJ)": 53.1, "r²SCAN-D4": 41.0, "LC-ωPBE-D3(BJ)": 51.9, "CCSD(T)": 74.4, "ωB97M-V in C-PCM": 61.2}, "range_over_the_methods_kJ_per_mol": 33.4, "that_range_as_percent_of_ωB97M-V's_barrier": 59, "by_ωB97M-V_it_runs": "from intermediate 1 to saddle 3", "its_parts_by_ωB97M-V_kJ_per_mol": {"energy_in_a_vacuum": 106.6, "the_continuum": -54.1, "zero_point_energy": -8.6, "thermal_enthalpy": -8.5, "minus_T_times_entropy": 21.4}, "the_same_rise_by_the_structures'_B3LYP-D4_kJ_per_mol": 55.3}, "rates": [{"celsius": 25, "barrier_by_ωB97M-V_kJ_per_mol": 56.8, "log10_of_the_rate_per_second_with_1_mol_per_L_of_etchant": {"ωB97M-V": 2.8, "PBE0-D3(BJ)": 3.5, "r²SCAN-D4": 5.6, "LC-ωPBE-D3(BJ)": 3.7, "CCSD(T)": -0.2, "ωB97M-V in C-PCM": 2.1}, "log10_of_the_dilute_rate_constant_from_the_separate_reactants_by_ωB97M-V_L_per_mol_s": 4.4}, {"celsius": 80, "barrier_by_ωB97M-V_kJ_per_mol": 62.4, "log10_of_the_rate_per_second_with_1_mol_per_L_of_etchant": {"ωB97M-V": 3.6, "PBE0-D3(BJ)": 2.9, "r²SCAN-D4": 6.1, "LC-ωPBE-D3(BJ)": 3.0, "CCSD(T)": 0.3, "ωB97M-V in C-PCM": 3.3}}], "another_path": {"mechanism": "associative: the centre takes a new group, and the bond breaks afterwards", "points": ["the reactants' complex", "saddle 1", "intermediate 1", "saddle 2", "intermediate 2", {"point": "saddle 5", "what": "Between the two ends of its descents, H20 moves from O10 to O4, H22 moves from O11 to O9 and H23 moves from O9 to O10.", "unstable_mode_per_cm": "621i", "that_mode_mostly_changes": ["O9–H23", "O10–H23"], "free_energy_at_25_C_kJ_per_mol": {"ωB97M-V": 48.2, "PBE0-D3(BJ)": 52.5, "r²SCAN-D4": 31.3, "LC-ωPBE-D3(BJ)": 52.2, "CCSD(T)": 68.9, "ωB97M-V in C-PCM": 46.5}, "energy_without_thermal_terms_by_ωB97M-V_kJ_per_mol": -35.6, "centre": "Si2", "centre's_charge": 1.91, "centre's_neighbours": [{"atoms": "Si2–O6", "group": "O(Si), which leaves", "length_ang": 1.751, "bond_order": 0.53, "charge": -1.03, "hydrogen_bonds_accepted": 0}, {"atoms": "Si2–F1", "group": "F", "length_ang": 1.725, "bond_order": 0.49, "charge": -0.65, "hydrogen_bonds_accepted": 0, "angle_from_the_leaving_atom": 92}, {"atoms": "Si2–F3", "group": "F", "length_ang": 1.707, "bond_order": 0.5, "charge": -0.65, "hydrogen_bonds_accepted": 0, "angle_from_the_leaving_atom": 177}, {"atoms": "Si2–O4", "group": "O(Si)", "length_ang": 1.814, "bond_order": 0.47, "charge": -0.98, "hydrogen_bonds_accepted": 1, "angle_from_the_leaving_atom": 88}, {"atoms": "Si2–F8", "group": "F", "length_ang": 1.72, "bond_order": 0.49, "charge": -0.66, "hydrogen_bonds_accepted": 0, "angle_from_the_leaving_atom": 92}, {"atoms": "Si2–O11", "group": "OH", "length_ang": 1.795, "bond_order": 0.51, "charge": -0.87, "hydrogen_bonds_accepted": 1, "angle_from_the_leaving_atom": 91}], "other_changing_bonds": [{"atoms": "O4–H20", "length_ang": 1.459, "bond_order": 0.22}, {"atoms": "O9–H22", "length_ang": 1.053, "bond_order": 0.61}, {"atoms": "O9–H23", "length_ang": 1.257, "bond_order": 0.38}, {"atoms": "O10–H20", "length_ang": 1.051, "bond_order": 0.61}, {"atoms": "O10–H23", "length_ang": 1.166, "bond_order": 0.46}, {"atoms": "O11–H22", "length_ang": 1.463, "bond_order": 0.23}]}, {"point": "intermediate 4", "what": "an adduct", "molecules": "Si₃H₈O₃F₃⁻ + 2 H₂O", "free_energy_at_25_C_kJ_per_mol": {"ωB97M-V": 29.8, "PBE0-D3(BJ)": 41.4, "r²SCAN-D4": 26.8, "LC-ωPBE-D3(BJ)": 38.4, "CCSD(T)": 44.4, "ωB97M-V in C-PCM": 23.5}, "energy_without_thermal_terms_by_ωB97M-V_kJ_per_mol": -59.7, "note": "It's the same molecule as intermediate 3, but for its conformer and any protons away from the centre, with a like group named as the one that leaves. So no saddle need be crossed between them.", "centre": "Si2", "centre's_charge": 1.93, "centre's_neighbours": [{"atoms": "Si2–O6", "group": "O(Si), which leaves", "length_ang": 1.737, "bond_order": 0.54, "charge": -1.03, "hydrogen_bonds_accepted": 0}, {"atoms": "Si2–F1", "group": "F", "length_ang": 1.695, "bond_order": 0.52, "charge": -0.64, "hydrogen_bonds_accepted": 0, "angle_from_the_leaving_atom": 95}, {"atoms": "Si2–F3", "group": "F", "length_ang": 1.692, "bond_order": 0.51, "charge": -0.65, "hydrogen_bonds_accepted": 0, "angle_from_the_leaving_atom": 170}, {"atoms": "Si2–O4", "group": "OH(Si)", "length_ang": 1.959, "bond_order": 0.34, "charge": -0.84, "hydrogen_bonds_accepted": 0, "angle_from_the_leaving_atom": 83}, {"atoms": "Si2–F8", "group": "F", "length_ang": 1.708, "bond_order": 0.51, "charge": -0.65, "hydrogen_bonds_accepted": 0, "angle_from_the_leaving_atom": 91}, {"atoms": "Si2–O11", "group": "OH", "length_ang": 1.751, "bond_order": 0.57, "charge": -0.9, "hydrogen_bonds_accepted": 1, "angle_from_the_leaving_atom": 92}]}, "intermediate 3", "saddle 4", "the products' complex"], "barrier_at_25_C_kJ_per_mol": {"ωB97M-V": 57.2, "PBE0-D3(BJ)": 52.7, "r²SCAN-D4": 41.4, "LC-ωPBE-D3(BJ)": 52.2, "CCSD(T)": 73.0, "ωB97M-V in C-PCM": 58.6}}, "ways_into_side_wells": [{"from": "the reactants' complex", "to": "an adduct", "point": "saddle 6", "what": "Between the two ends of its descents, Si2–O11 forms and H18 moves from O11 to F8.", "unstable_mode_per_cm": "180i", "that_mode_mostly_changes": ["Si2–O11"], "free_energy_at_25_C_kJ_per_mol": {"ωB97M-V": 58.7, "PBE0-D3(BJ)": 62.9, "r²SCAN-D4": 54.5, "LC-ωPBE-D3(BJ)": 63.9, "CCSD(T)": 68.9, "ωB97M-V in C-PCM": 55.9}, "energy_without_thermal_terms_by_ωB97M-V_kJ_per_mol": -16.8, "centre": "Si2", "centre's_charge": 2.02, "centre's_neighbours": [{"atoms": "Si2–O6", "group": "O(Si), which leaves", "length_ang": 1.612, "bond_order": 0.75, "charge": -1.01, "hydrogen_bonds_accepted": 0}, {"atoms": "Si2–F1", "group": "F", "length_ang": 1.609, "bond_order": 0.63, "charge": -0.58, "hydrogen_bonds_accepted": 0, "angle_from_the_leaving_atom": 117}, {"atoms": "Si2–F3", "group": "F", "length_ang": 1.641, "bond_order": 0.58, "charge": -0.61, "hydrogen_bonds_accepted": 0, "angle_from_the_leaving_atom": 99}, {"atoms": "Si2–O4", "group": "O(Si)", "length_ang": 1.608, "bond_order": 0.74, "charge": -1.02, "hydrogen_bonds_accepted": 0, "angle_from_the_leaving_atom": 121}, {"atoms": "Si2–O11", "group": "OH₂", "length_ang": 2.279, "bond_order": 0.21, "charge": -0.74, "hydrogen_bonds_accepted": 1, "angle_from_the_leaving_atom": 86}], "other_changing_bonds": [{"atoms": "F8–H18", "length_ang": 1.385, "bond_order": 0.23}, {"atoms": "O11–H18", "length_ang": 1.049, "bond_order": 0.62}]}, {"from": "intermediate 4", "to": "an adduct", "point": "saddle 7", "what": "Between the two ends of its descents, H19 moves from O4 to O9.", "unstable_mode_per_cm": "430i", "that_mode_mostly_changes": ["O4–H19", "O9–H19"], "free_energy_at_25_C_kJ_per_mol": {"ωB97M-V": 51.6, "PBE0-D3(BJ)": 58.7, "r²SCAN-D4": 38.3, "LC-ωPBE-D3(BJ)": 58.3, "CCSD(T)": 70.4, "ωB97M-V in C-PCM": 48.2}, "energy_without_thermal_terms_by_ωB97M-V_kJ_per_mol": -35.2, "centre": "Si2", "centre's_charge": 1.91, "centre's_neighbours": [{"atoms": "Si2–O6", "group": "O(Si), which leaves", "length_ang": 1.78, "bond_order": 0.52, "charge": -1.02, "hydrogen_bonds_accepted": 1}, {"atoms": "Si2–F1", "group": "F", "length_ang": 1.725, "bond_order": 0.48, "charge": -0.64, "hydrogen_bonds_accepted": 0, "angle_from_the_leaving_atom": 176}, {"atoms": "Si2–F3", "group": "F", "length_ang": 1.713, "bond_order": 0.5, "charge": -0.64, "hydrogen_bonds_accepted": 0, "angle_from_the_leaving_atom": 92}, {"atoms": "Si2–O4", "group": "O(Si)", "length_ang": 1.829, "bond_order": 0.45, "charge": -0.93, "hydrogen_bonds_accepted": 1, "angle_from_the_leaving_atom": 89}, {"atoms": "Si2–F8", "group": "F", "length_ang": 1.712, "bond_order": 0.5, "charge": -0.65, "hydrogen_bonds_accepted": 0, "angle_from_the_leaving_atom": 89}, {"atoms": "Si2–O11", "group": "OH", "length_ang": 1.77, "bond_order": 0.55, "charge": -0.9, "hydrogen_bonds_accepted": 1, "angle_from_the_leaving_atom": 92}], "other_changing_bonds": [{"atoms": "O4–H19", "length_ang": 1.268, "bond_order": 0.35}, {"atoms": "O9–H19", "length_ang": 1.155, "bond_order": 0.47}]}, {"from": "an adduct", "to": "an adduct", "point": "saddle 8", "what": "Between the two ends of its descents, Si2–F8 breaks and H20 moves from O9 to F8.", "unstable_mode_per_cm": "228i", "that_mode_mostly_changes": ["F8–H20", "O9–H20", "Si2–F8"], "free_energy_at_25_C_kJ_per_mol": {"ωB97M-V": 64.3, "PBE0-D3(BJ)": 75.3, "r²SCAN-D4": 55.5, "LC-ωPBE-D3(BJ)": 72.9, "CCSD(T)": 85.8, "ωB97M-V in C-PCM": 67.0}, "energy_without_thermal_terms_by_ωB97M-V_kJ_per_mol": -20.7, "centre": "Si2", "centre's_charge": 1.91, "centre's_neighbours": [{"atoms": "Si2–O6", "group": "O(Si), which leaves", "length_ang": 1.755, "bond_order": 0.53, "charge": -1.0, "hydrogen_bonds_accepted": 1}, {"atoms": "Si2–F1", "group": "F", "length_ang": 1.697, "bond_order": 0.51, "charge": -0.64, "hydrogen_bonds_accepted": 0, "angle_from_the_leaving_atom": 89}, {"atoms": "Si2–F3", "group": "F", "length_ang": 1.704, "bond_order": 0.51, "charge": -0.65, "hydrogen_bonds_accepted": 0, "angle_from_the_leaving_atom": 170}, {"atoms": "Si2–O4", "group": "O(Si)", "length_ang": 1.718, "bond_order": 0.58, "charge": -1.04, "hydrogen_bonds_accepted": 0, "angle_from_the_leaving_atom": 96}, {"atoms": "Si2–F8", "group": "F", "length_ang": 2.079, "bond_order": 0.26, "charge": -0.56, "hydrogen_bonds_accepted": 1, "angle_from_the_leaving_atom": 86}, {"atoms": "Si2–O11", "group": "OH", "length_ang": 1.724, "bond_order": 0.61, "charge": -0.94, "hydrogen_bonds_accepted": 0, "angle_from_the_leaving_atom": 90}], "other_changing_bonds": [{"atoms": "F8–H20", "length_ang": 1.184, "bond_order": 0.36}, {"atoms": "O9–H20", "length_ang": 1.168, "bond_order": 0.46}]}], "net_reaction": {"about": "That bond's reaction with the neutral reagent, between separate molecules in the continuum with no explicit water, each at 1 mol/L but for water, which is pure. Against eight measured equilibria, ωB97M-V's net reactions are 28 kJ/mol (109%) too favourable for the four in which HF replaces a borate's OH, and 6 (47%) off on average for the rest. Against the NBS tables (Wagman et al., J. Phys. Chem. Ref. Data 11, Suppl. 2, 1982), ωB97M-V in SMD hydrates a lone HF 14 kJ/mol (43%) too weakly, and a water 4 kJ/mol (16%) too strongly, which by itself makes the side with HF too high.", "smiles": "F + F[Si](F)(O[SiH3])O[SiH3] >> F[Si](F)(F)O[SiH3] + O[SiH3]", "free_energy_at_25_C_kJ_per_mol": {"ωB97M-V": -13.7, "PBE0-D3(BJ)": -11.6, "r²SCAN-D4": -17.3, "LC-ωPBE-D3(BJ)": -9.1, "CCSD(T)": -13.4, "ωB97M-V in C-PCM": -10.6}, "energy_without_thermal_terms_by_ωB97M-V_kJ_per_mol": -11.5}, "other_saddles_or_held_points": {"about": "These are the structures' own B3LYP-D4 energies, with no thermal terms, above the reactants' complex. None is on the paths above.", "list": [{"between": ["the products' complex", "intermediate 2"], "is_a_saddle": true, "energy_kJ_per_mol": 38.6, "changing_bonds_ang": ["Si–O 1.91", "O–H 1.27", "O–H 1.49", "O–H 1.05", "O–H 1.16"]}]}, "starts_in_the_search": 9533, "series": ["Si–OSiH₃, with F or OSiH₃ on the centre, in which what changes is the number of OSiH₃ groups on the centre", "Si(OSiH₃)–OSiH₃, with OH or F on the centre, in which what changes is the number of F groups on the centre", "Si(OSiH₃)F₂–OSiH₃ with each etchant"], "structures_ang": {"the separate cluster": ["F 0.261 2.665 0.626", "Si -0.542 1.388 0.104", "F -1.991 1.951 -0.260", "O 0.155 0.840 -1.214", "Si 0.895 -0.224 -2.245", "O -0.681 0.331 1.283", "Si -0.407 -1.057 2.145", "H 0.279 -0.064 -3.579", "H 0.693 -1.600 -1.737", "H 2.336 0.105 -2.293", "H 0.588 -1.880 1.422", "H 0.105 -0.674 3.479", "H -1.691 -1.781 2.269"], "the reactants' complex": ["F 2.606 2.557 -0.804", "Si 1.457 1.512 -0.366", "F 1.251 1.935 1.161", "O 2.150 0.080 -0.551", "Si 1.913 -1.557 -0.669", "O 0.219 1.884 -1.313", "Si -1.211 1.344 -1.961", "F -0.390 -0.108 0.470", "O -2.023 1.460 1.855", "O -1.998 -2.094 -0.082", "O 0.353 -0.831 2.908", "H 0.793 -1.864 -1.582", "H 1.698 -2.156 0.664", "H 3.169 -2.095 -1.243", "H -1.460 2.212 -3.135", "H -1.084 -0.057 -2.412", "H -2.322 1.502 -1.002", "H -1.414 0.888 1.324", "H -1.756 1.309 2.773", "H -1.695 -2.456 -0.927", "H -1.377 -1.342 0.102", "H 0.113 -0.585 1.980", "H 1.007 -1.538 2.812"], "saddle 1": ["F -2.488 1.985 1.827", "Si -1.456 1.024 1.017", "F -2.206 -0.369 1.273", "O -1.579 1.626 -0.470", "Si -0.836 1.649 -1.953", "O -0.101 1.248 1.856", "Si 1.538 1.011 1.825", "F -0.059 -0.493 -0.126", "O -1.599 -2.180 -1.540", "O 0.203 -2.705 1.370", "O 2.130 -0.966 -1.542", "H -1.120 0.415 -2.712", "H 0.620 1.859 -1.808", "H -1.424 2.804 -2.672", "H 2.083 1.857 2.913", "H 1.877 -0.401 2.097", "H 2.109 1.450 0.534", "H -1.044 -1.546 -1.027", "H -1.598 -2.987 -1.006", "H 0.124 -1.872 0.848", "H 0.943 -2.542 1.973", "H 1.319 -0.759 -1.016", "H 2.564 -0.109 -1.662"], "intermediate 1": ["F -0.544 1.499 -1.064", "Si 0.355 1.466 0.361", "F 0.611 3.080 0.216", "O -0.963 0.914 1.218", "Si -1.175 0.555 2.822", "O 1.433 0.389 -0.323", "Si 2.784 -0.357 0.285", "F 1.300 1.507 1.807", "O -3.037 -0.329 -0.323", "O 0.674 -0.607 -2.828", "O -1.854 -1.628 -2.503", "H -2.579 0.102 2.958", "H -0.271 -0.537 3.253", "H -0.966 1.749 3.674", "H 2.459 -1.171 1.480", "H 3.268 -1.251 -0.794", "H 3.843 0.625 0.613", "H -2.308 0.145 0.125", "H -2.608 -0.781 -1.084", "H 1.346 -1.285 -2.994", "H -0.928 -1.302 -2.623", "H -1.762 -2.574 -2.314", "H 0.923 -0.210 -1.963"], "saddle 2": ["F -1.443 1.237 0.576", "Si -1.001 0.241 -0.703", "F -2.595 -0.237 -0.803", "O 0.536 0.073 0.008", "Si 1.772 -0.969 -0.315", "O -0.863 1.437 -1.851", "Si -0.424 1.514 -3.427", "F -0.635 -1.080 -1.724", "O 1.041 1.352 2.375", "O 0.066 -1.002 3.436", "O -1.407 -1.749 1.193", "H 1.397 -2.384 -0.088", "H 2.283 -0.814 -1.699", "H 2.863 -0.617 0.628", "H 0.958 1.011 -3.629", "H -0.480 2.937 -3.841", "H -1.346 0.730 -4.287", "H 0.459 -0.142 3.149", "H -2.330 -1.558 1.409", "H 0.793 1.026 1.477", "H 0.824 -1.593 3.562", "H 0.434 2.086 2.553", "H -0.903 -1.498 2.002"], "intermediate 2": ["F -2.866 0.481 -0.996", "Si -1.402 0.224 -0.176", "F -0.957 -0.920 -1.348", "O 0.221 0.179 0.475", "Si 0.931 1.162 1.578", "O -2.066 -0.935 0.899", "Si -1.366 -2.096 1.801", "F -1.772 1.555 0.827", "O 1.613 0.948 -2.573", "O 2.093 -1.179 -0.919", "O -0.693 1.590 -1.448", "H 1.032 2.566 1.102", "H 0.242 1.157 2.892", "H 2.311 0.649 1.783", "H -0.615 -1.546 2.962", "H -2.440 -2.975 2.336", "H -0.427 -2.945 1.019", "H 2.295 1.621 -2.423", "H -1.319 1.760 -2.170", "H 1.342 -0.812 -0.385", "H 1.753 -2.000 -1.303", "H 0.186 1.357 -1.880", "H 1.904 0.159 -2.050"], "saddle 3": ["F 2.282 -1.188 -0.979", "Si 0.574 -1.121 -0.689", "F 0.325 -0.778 -2.362", "O -1.124 -1.009 -0.352", "Si -2.370 -0.544 -1.280", "O 0.780 0.670 -0.392", "Si 2.098 1.566 -0.787", "F 0.475 -2.798 -1.059", "O -0.492 -0.301 2.786", "O -0.655 1.671 1.407", "O 0.862 -1.492 1.031", "H -2.631 -1.463 -2.423", "H -3.596 -0.538 -0.433", "H -2.211 0.829 -1.832", "H 1.730 2.988 -0.546", "H 2.487 1.436 -2.213", "H 3.283 1.272 0.061", "H -0.673 0.760 2.130", "H -1.339 -0.763 2.893", "H -1.558 1.872 1.111", "H -0.116 1.287 0.591", "H 1.804 -1.501 1.245", "H 0.065 -0.854 2.091"], "intermediate 3": ["F -2.509 -0.032 1.371", "Si -0.894 0.084 0.868", "F -0.670 1.626 1.527", "O -0.850 -1.476 0.106", "Si -1.653 -2.877 0.283", "O 1.000 0.130 0.375", "Si 1.792 -1.194 -0.298", "F -0.369 -0.587 2.348", "O -1.292 0.868 -0.647", "O -0.123 3.150 -1.325", "O 2.088 2.437 0.018", "H -1.776 -3.296 1.706", "H -0.909 -3.936 -0.449", "H -3.026 -2.803 -0.287", "H 1.295 -1.529 -1.647", "H 3.199 -0.734 -0.422", "H 1.751 -2.354 0.612", "H -1.386 0.225 -1.362", "H -0.589 2.286 -1.117", "H -0.019 3.162 -2.288", "H 1.333 2.833 -0.498", "H 1.446 1.045 0.302", "H 2.160 2.970 0.825"], "saddle 4": ["F 1.677 -1.950 -1.875", "Si 1.092 -0.965 -0.677", "F 2.551 -0.813 0.160", "O 1.373 0.555 -1.391", "Si 0.516 1.417 -2.485", "O 0.248 0.547 1.108", "Si 0.859 2.072 1.302", "F -0.506 -0.941 -1.242", "O -1.929 -2.612 1.254", "O -2.323 0.048 1.590", "O 0.576 -2.138 0.462", "H 0.292 0.652 -3.741", "H 1.312 2.627 -2.817", "H -0.804 1.865 -1.974", "H 0.370 2.638 2.587", "H 2.333 1.976 1.336", "H 0.445 2.994 0.215", "H -0.999 -2.480 0.918", "H -2.409 -3.024 0.520", "H -2.309 -0.936 1.451", "H -2.880 0.398 0.878", "H 1.240 -2.325 1.139", "H -0.724 0.394 1.282"], "the products' complex": ["F 2.916 0.772 -1.925", "Si 1.434 0.613 -1.237", "F 1.724 -1.060 -1.065", "O 1.340 0.789 0.408", "Si 1.317 2.076 1.436", "O -1.707 -1.500 0.801", "Si -2.132 0.020 1.296", "F 1.168 2.291 -1.491", "O -1.526 -1.884 -1.817", "O 0.906 -2.463 1.199", "O 0.113 0.239 -2.194", "H 2.481 2.965 1.199", "H 1.401 1.532 2.812", "H 0.068 2.863 1.305", "H -1.948 1.000 0.198", "H -3.552 0.049 1.732", "H -1.276 0.382 2.450", "H -0.888 -1.153 -2.021", "H -0.374 1.011 -2.518", "H -0.029 -2.171 1.180", "H 1.297 -1.982 0.445", "H -1.688 -1.687 -0.183", "H -1.047 -2.704 -2.010"], "saddle 5": ["F 0.105 -0.089 -2.744", "Si 0.368 -0.235 -1.045", "F 0.414 -1.936 -1.175", "O 0.715 -0.387 0.729", "Si 1.063 0.885 1.711", "O 0.274 1.499 -0.821", "Si 0.483 2.779 -1.793", "F 2.059 -0.173 -1.349", "O -2.187 -2.344 0.605", "O -0.098 -2.495 1.804", "O -1.399 -0.394 -0.768", "H 1.428 0.282 3.026", "H -0.090 1.786 1.966", "H 2.227 1.690 1.265", "H 0.569 4.001 -0.948", "H -0.654 2.972 -2.738", "H 1.729 2.704 -2.604", "H -2.912 -2.067 1.188", "H -1.776 0.450 -0.486", "H 0.333 -1.643 1.364", "H 0.413 -3.267 1.508", "H -1.923 -1.508 0.023", "H -1.140 -2.509 1.281"], "intermediate 4": ["F -0.020 -0.095 -2.862", "Si 0.268 -0.257 -1.200", "F 0.315 -1.948 -1.246", "O 0.719 -0.401 0.702", "Si 0.993 0.953 1.664", "O 0.268 1.447 -0.865", "Si 0.601 2.803 -1.696", "F 1.953 -0.236 -1.474", "O -2.321 -2.431 0.640", "O 0.028 -2.560 1.930", "O -1.430 -0.386 -0.791", "H 1.338 0.374 2.988", "H -0.212 1.790 1.828", "H 2.147 1.728 1.172", "H 0.689 3.930 -0.731", "H -0.467 3.123 -2.682", "H 1.890 2.723 -2.434", "H -3.061 -2.121 1.182", "H -1.803 0.474 -0.559", "H 0.509 -1.285 1.168", "H 0.508 -3.352 1.643", "H -2.034 -1.637 0.099", "H -0.879 -2.634 1.523"], "saddle 6": ["F 1.716 2.219 0.294", "Si 0.684 1.370 1.189", "F 0.491 2.522 2.341", "O -0.827 1.265 0.650", "Si -2.321 0.587 0.536", "O 1.310 0.204 2.109", "Si 1.738 -1.368 2.363", "F -0.343 -2.026 -0.777", "O -1.216 -1.305 -3.146", "O 0.007 1.283 -2.756", "O 1.050 -0.045 -0.560", "H -3.304 1.543 1.101", "H -2.365 -0.676 1.307", "H -2.639 0.342 -0.886", "H 2.376 -1.434 3.697", "H 2.699 -1.815 1.328", "H 0.532 -2.225 2.339", "H 0.476 -0.920 -0.628", "H -0.885 -0.384 -3.158", "H -0.641 1.913 -2.407", "H 0.413 0.875 -1.954", "H 1.971 -0.291 -0.728", "H -0.922 -1.633 -2.254"], "saddle 7": ["F -2.341 -0.241 -1.243", "Si -1.160 -0.508 -0.015", "F -1.697 -2.122 0.194", "O -0.597 1.211 -0.279", "Si -1.280 2.315 -1.312", "O 0.027 -0.678 1.300", "Si 0.285 -1.959 2.279", "F -2.315 0.041 1.122", "O 1.581 1.318 0.727", "O 2.489 -0.092 -1.263", "O 0.016 -1.023 -1.234", "H -1.182 1.898 -2.730", "H -2.690 2.595 -0.962", "H -0.489 3.560 -1.136", "H 1.370 -1.581 3.225", "H 0.736 -3.168 1.540", "H -0.910 -2.327 3.083", "H 1.275 0.524 1.251", "H 0.554 1.422 0.210", "H 1.559 -0.476 -1.317", "H 2.626 0.381 -2.097", "H 0.019 -1.985 -1.328", "H 2.124 0.896 -0.016"], "saddle 8": ["F -1.330 0.126 -1.240", "Si -0.199 1.197 -0.567", "F -0.606 2.324 -1.778", "O -1.298 1.851 0.582", "Si -1.935 1.213 1.936", "O 0.378 -0.112 0.449", "Si 1.741 -0.223 1.353", "F 0.992 0.369 -2.056", "O 0.713 -1.933 -2.448", "O -0.437 -2.569 -0.227", "O 1.200 2.116 -0.156", "H -0.936 1.064 3.029", "H -2.997 2.133 2.424", "H -2.557 -0.120 1.710", "H 1.843 0.824 2.399", "H 1.679 -1.541 2.042", "H 2.981 -0.205 0.535", "H 1.263 2.937 -0.661", "H 0.137 -2.071 -3.219", "H 0.837 -0.786 -2.269", "H -0.282 -1.640 0.098", "H -1.399 -2.661 -0.303", "H 0.213 -2.293 -1.633"]}, "run_times": ["search by a learned potential (OrbMol-v2) plus a model of solvation, 4 runs (10 to 23 atoms): 97 to 1,326 s each on 16 vCPUs (AMD EPYC, Intel Xeon).", "convergence of saddles, with the descents to their ends, by B3LYP-D4 in C-PCM water, in PySCF, 10 runs (23 atoms): 210 to 628 s each on 8 vCPUs (AMD EPYC).", "relaxation of the lowest candidates by B3LYP-D4 in C-PCM water, in PySCF, 7 runs (23 atoms): 47 to 485 s each on 8 vCPUs (AMD EPYC).", "vibrations by B3LYP-D4 in C-PCM water, in PySCF, 15 runs (13 to 23 atoms): 110 to 820 s each on 16 vCPUs (AMD EPYC, Intel Xeon).", "def2-TZVPD single points in PySCF, in four functionals in SMD water, and in ωB97M-V also in C-PCM and a vacuum, 22 runs (2 to 23 atoms): 11 to 991 s each on 4 vCPUs (AMD EPYC, Intel Xeon).", "relaxation of the lowest candidates by B3LYP-D4 in C-PCM water, in PySCF, 5 runs (2 to 13 atoms): 12 to 272 s each on 4 vCPUs (AMD EPYC, Intel Xeon).", "vibrations by B3LYP-D4 in C-PCM water, in PySCF, 4 runs (2 to 10 atoms): 7 to 130 s each on 4 vCPUs (AMD EPYC, Intel Xeon).", "search by a learned potential (OrbMol-v2) plus a model of solvation, 3 runs (2 to 9 atoms): 11 to 175 s each on 4 vCPUs (AMD EPYC)."]}